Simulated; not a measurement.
{"formula": "Hf4AgIn", "space_group": "Cmmm", "property": "plasma frequency and Fermi velocity", "method": {"name": "r²SCAN", "program": "The DFT code and BoltzTraP2 26.3.1", "known_error": "In our tests on 28 metals, its plasma frequencies missed the measured ones by 13% in the median and were mostly too high, most of all in the magnets Fe and FeSn, at 1.7 and 2.6 times the measured."}, "notes": ["BoltzTraP2 interpolated the bands from 688 irreducible k-points. The sums over the Fermi surface are at 300 K, without spin–orbit coupling. The plasma frequency is Drude's, unscreened. All electrons are taken to have one mean free path λ, which isn't calculated. Correlations that make electrons heavier are left out."], "structure": {"cell": {"a": 4.342, "b": 13.483, "c": 4.339}, "sites": [["Hf", "4i", 0, 0.3298, 0], ["Hf", "4j", 0, 0.1691, 0.5], ["Ag", "2a", 0, 0, 0], ["In", "2c", 0.5, 0, 0.5]], "relaxed_in": "r²SCAN", "starting_structure": "a calculated one from the Alexandria database"}, "values": {"plasma_frequency_eV": 3.31, "rms_fermi_velocity_1e5_m_per_s": 3.68, "resistivity_times_mean_free_path_1e-16_ohm_m2": 17.9, "lowest_plasma_frequency_eV": 2.78, "highest_plasma_frequency_eV": 3.59, "resistivity_times_mean_free_path_along_best_axis_1e-16_ohm_m2": 15.6, "resistivity_times_mean_free_path_along_worst_axis_1e-16_ohm_m2": 24.1}, "ground_state": {"method": "r²SCAN", "program": "dft", "energy_above_hull_meV_per_atom": 26, "magnetic_order": "none"}, "notes_on_the_results": {"notes": ["The plasma frequency is 3.59 eV along c, 3.51 along a and 2.78 along b, with a root mean square of 3.31. On their own k-mesh, these sums have 0.66 states per eV and atom at the Fermi level.", "The resistivity times λ is 15.6 × 10⁻¹⁶ Ω m² along c, 16.1 along a and 24.1 along b, with a harmonic mean of 17.9.", "The remaining notes are on the crystal's structure and ground state.", "Started from a learned potential's guess instead, DFT relaxes the crystal into another form, with space group Cmmm and 21.39 Å³ per atom, which is 14 meV per atom lower.", "Another structure of this formula, one from Alexandria in space group Cmmm too, with much the same sites, lies 14 meV per atom below the crystal."]}, "run_times": {"this_property": ["r²SCAN single point with band energies (6 atoms, 324 k-points, bands at 116 k-points): 16 s on 4 vCPUs (AMD EPYC).", "r²SCAN single point with band energies, 4 runs (6 atoms, 324 k-points): from 11 s to 15 s (both of those: bands at 320 k-points) on 16 vCPUs (AMD EPYC), summing to 51 s.", "BoltzTraP2, band interpolation and Boltzmann transport, 3 runs (6 atoms, 5 bands): from 5 s (116 irreducible k-points) to 6 s (688 irreducible k-points) on 4 vCPUs (AMD EPYC), summing to 16 s.", "Together these used 16 vCPU-minutes."]}}